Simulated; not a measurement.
{"formula": "Ti3Ni2Zn3", "space_group": "P-62m", "property": "plasma frequency and Fermi velocity", "method": {"name": "r²SCAN", "program": "The DFT code and BoltzTraP2 26.3.1", "known_error": "In our tests on 28 metals, its plasma frequencies missed the measured ones by 13% in the median and were mostly too high, most of all in the magnets Fe and FeSn, at 1.7 and 2.6 times the measured."}, "notes": ["BoltzTraP2 interpolated the bands from 168 irreducible k-points. The sums over the Fermi surface are at 300 K, without spin–orbit coupling. The plasma frequency is Drude's, unscreened. All electrons are taken to have one mean free path λ, which isn't calculated. Correlations that make electrons heavier are left out."], "values": {"plasma_frequency_eV": 3.68, "rms_fermi_velocity_1e5_m_per_s": 3.21, "resistivity_times_mean_free_path_1e-16_ohm_m2": 11.9, "lowest_plasma_frequency_eV": 2.8, "highest_plasma_frequency_eV": 4.99, "resistivity_times_mean_free_path_along_best_axis_1e-16_ohm_m2": 6.9, "resistivity_times_mean_free_path_along_worst_axis_1e-16_ohm_m2": 18.7}, "structure": {"cell": {"a": 6.583, "c": 3.04}, "sites": [["Ti", "3f", 0.4212, 0, 0], ["Ni", "2d", "1/3", "2/3", 0.5], ["Zn", "3g", 0.7703, 0, 0.5]], "relaxed_in": "r²SCAN", "starting_structure": "a calculated one from the Alexandria database"}, "ground_state": {"method": "r²SCAN", "program": "dft", "energy_above_hull_meV_per_atom": 48, "magnetic_order": "none"}, "notes_on_the_results": {"notes": ["The plasma frequency is 2.80 eV in the ab plane and 4.99 along c, with a root mean square of 3.68. On their own k-mesh, these sums have 0.72 states per eV and atom at the Fermi level.", "The resistivity times λ is 18.7 × 10⁻¹⁶ Ω m² in the ab plane and 6.90 along c, with a harmonic mean of 11.9."]}, "run_times": {"this_property": ["r²SCAN single point with band energies, 2 runs (8 atoms, 468 k-points): 18 s (bands at 64 k-points) and 30 s (bands at 168 k-points) on 4 vCPUs (AMD EPYC).", "r²SCAN single point with band energies (8 atoms, 468 k-points, bands at 320 k-points): 16 s on 16 vCPUs (AMD EPYC).", "BoltzTraP2, band interpolation and Boltzmann transport, 2 runs (8 atoms, 6 bands): 3 s (64 irreducible k-points) and 4 s (168 irreducible k-points) on 4 vCPUs (Intel Xeon).", "Together these used 7.9 vCPU-minutes."]}}